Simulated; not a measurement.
{"formula": "SrRhAl3", "space_group": "P4/nmm", "property": "relaxed structure and formation energy", "method": {"name": "r²SCAN", "program": "dft", "known_error": "On alloys and other crystals with few anions or none in our tests, it missed measured formation enthalpies by 0.05 eV per atom and volumes by 1.5% on average. Its competing phases and elements may have used any of our builds. Put on one zero, their energies agreed within 0.13 meV per atom in nine of ten, but about one magnetic run in fifty ended in another state."}, "notes": ["A learned potential took the relaxation's first steps, and DFT finished it. No distortion of lower symmetry was looked for, except any that an order of spins or orbitals brings, so the crystal may be unstable against one.", "The hull is built from a list of measured and predicted phases of these elements, in the same method. Most of those were relaxed by a learned potential and then loosely by DFT, which in a few left the potential's cell as it was.", "In our tests the cohesive energies of 22 transition metals missed by 0.4 eV per atom on average, and a compound carries its elements' errors in proportion.", "The states at the Fermi level are averaged over about 0.1 eV.", "A label such as Al1 counts that element's sites, in the structure's order.", "The formation energy is relative to fcc Sr (ferromagnetic in r²SCAN, unlike the real metal; the moments lower that metal by about 8 meV per Sr atom), fcc Rh and fcc Al.", "Our list of phases has no other structure of this formula, so none was compared."], "values": {"formation_energy_eV_per_atom": -0.591, "energy_above_hull_meV_per_atom": 70, "cohesive_energy_eV_per_atom": 4.19, "band_gap_eV": 0.0, "states_at_fermi_level_per_eV_per_atom": 0.43, "unenhanced_sommerfeld_coefficient_mJ_per_K2_per_mol_of_atoms": 1.02, "density_g_per_cm3": 4.35, "volume_Å3_per_atom": 20.72, "magnetic_order": "none", "dimensions_of_bonding": 3, "is_polar": false, "nearest_neighbours_Å": {"Rh–Al": 2.58, "Al–Al": 2.71, "Sr–Al": 3.25}, "neighbours": {"Sr": "9 Al (4 at 3.25, 4 at 3.38 and 1 at 3.82 Å), 1 Rh at 4.01 Å and 4 Sr at 4.21 Å", "Rh": "9 Al (4 at 2.58, 4 at 2.62 and 1 at 2.97 Å) and 4 Rh at 3.10 Å", "Al1": "4 Al at 2.71 Å, 1 Rh at 2.97 Å and 5 Sr (4 at 3.25 and 1 at 3.82 Å)", "Al2": "4 Rh (2 at 2.58 and 2 at 2.62 Å), 7 Al (2 at 2.71, 1 at 2.81 and 4 at 3.10 Å) and 2 Sr at 3.38 Å"}, "lowest_mixture_of_other_formulas": [{"formula": "Sr3Rh4Al12", "space_group": "P6_3/mmc", "share_of_atoms": 0.671, "formation_energy_eV_per_atom": -0.692, "structure_is_by_analogy": true}, {"formula": "Sr4Al5", "space_group": "P6_3/mmc", "share_of_atoms": 0.212, "formation_energy_eV_per_atom": -0.282, "structure_is_by_analogy": true}, {"formula": "RhAl", "space_group": "Pm-3m", "share_of_atoms": 0.118, "formation_energy_eV_per_atom": -1.167, "structure_is_from": "the Materials Project"}], "energy_above_that_mixture_meV_per_atom": 70}, "structure": {"origin_choice": 2, "cell": {"a": 4.378, "c": 10.812}, "sites": [["Sr", "2c", 0.25, 0.25, 0.1316], ["Rh", "2c", 0.25, 0.25, 0.5028], ["Al", "2c", 0.25, 0.25, 0.7779], ["Al", "4f", 0.75, 0.25, 0.3702]], "relaxed_in": "r²SCAN", "before_relaxation": {"source": "a calculated one from the Alexandria database", "space_group": "P4/nmm", "origin_choice": 2, "cell": {"a": 4.406, "c": 10.787}, "sites": [["Sr", "2c", 0.25, 0.25, 0.1303], ["Rh", "2c", 0.25, 0.25, 0.5023], ["Al", "2c", 0.25, 0.25, 0.7827], ["Al", "4f", 0.75, 0.25, 0.3693]]}}, "notes_on_the_results": {"notes": ["No lower state came from starting with parallel or opposed spins."]}, "run_times": {"relaxation_and_ground_state": ["The learned potential PET-MAD, first guess at the structure, which DFT may not use (10 atoms): 13 s on 4 vCPUs (AMD EPYC).", "r²SCAN single point, 7 runs: from 8 s (10 atoms, 144 k-points, light settings) to 21 s (20 atoms, 72 k-points, spin-polarised, light settings) on 4 vCPUs, summing to 99 s.", "r²SCAN single point, 2 runs (20 atoms, 72 k-points, spin-polarised, light settings): 6 to 13 s each on 16 vCPUs (AMD EPYC).", "r²SCAN relaxation (10 atoms, 196 k-points, 5 steps): 10 s on 16 vCPUs (AMD EPYC).", "r²SCAN single point with band energies (10 atoms, 256 k-points, bands at 121 k-points): 7 s on 16 vCPUs (AMD EPYC).", "Together these used 17 vCPU-minutes."]}}